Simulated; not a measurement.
{"material": "amorphous SiO₂/largely crystalline HfO₂ with an oxide layer of 50% In and 50% Ti", "family": "dipole layers between amorphous silica and largely crystalline hafnia", "design": {"dopant": "In", "codopant": "Ti", "share": 50}, "added_cations_1e14_per_cm2": {"In": 3.63, "Ti": 3.63}, "method": "Learned potentials made this structure. NEP89 quenched the two films, and PET-MAD relaxed them, and then, with every mass set to 25 u, melted the middle of the stack at 5000 K, held it at 3200 K for 4.5 ps, cooled it to 1400 K in 9 ps and then to 100 K, and relaxed it. r²SCAN at 500 eV (PAW, Γ point, dipole correction) then relaxed it for up to 12 steps, towards 0.12 eV/Å. Atoms tagged 0 stayed where the potentials put them, and those tagged 2 moved as one body. The undoped stacks' and crystalline oxides' values were calculated beforehand in the DFT code, with the same PAW files. A threshold shift is the vacuum step of a blank, which is the same stack with a layer of HfO₂, less this stack's.", "check_against_measurements": "This method missed its check: for six elements, differences between mean shifts were 0.32 V off, where 0.25 was allowed and predicting no change gives 0.44. That supports a large change's direction, and not its size. The other quantities are unchecked. No measured shift was compared for In. Measured with Ti alone, in other stacks: about +0.25 V for 1 nm of its oxide (Maeng et al., Applied Physics Letters 96, 082905, 2010).", "limits": "There is no silicon channel, gate metal or fixed charge, and the layer was put at the interface by hand. The potentials have no explicit long-range electrostatics. PET-MAD's energies favour large dipoles more than r²SCAN's do, so it probably exaggerates differences between layers. The slab's free faces can set its gap. The melt's height is fixed by an assumed volume for each oxide, which the added thickness mostly repeats.", "note": "This is one small glass. Its step scatters from glass to glass by 0.6 to 1.2 V, depending on the layer, so only the mean of many is a prediction. A state's shares are as the DFT code divides it among the atoms, and another division would give other shares.", "zero_of_the_shifts": "The blank only adds HfO₂ to HfO₂, which should shift nothing, yet its vacuum step lies 0.26 ± 0.05 V from that of the stack with no layer, for an unknown cause. So the zero of these shifts is unsure by about that much, and those from the blank were mostly more negative than the measured ones. This layer's mean shift is negative from the blank and positive from the stack with no layer, so the calculation doesn't show which way it moves a threshold.", "threshold_shift_of_all_cells_V": {"mean": -0.048, "standard_error": 0.059, "cells": 126, "mean_from_the_stack_with_no_layer": 0.223}, "r2SCAN": {"vacuum_step_hafnia_less_silica_eV": -0.755, "slab_gap_eV": 2.739, "highest_filled_state_shares": {"O": 0.95, "Si": 0.0, "Hf": 0.05, "Ti": 0.0, "In": 0.0}, "lowest_empty_state_shares": {"O": 0.21, "Si": 0.01, "Hf": 0.02, "Ti": 0.75, "In": 0.02}, "threshold_shift_V": -0.769, "largest_force_left_eV_per_angstrom": 0.208, "dopants": {"In": {"effective_coordination_number": 4.55, "oxygen_bond_angstrom": 2.128, "share_of_its_oxygens_on_Si": 0.45, "share_of_its_oxygens_on_Hf": 0.55}, "Ti": {"effective_coordination_number": 4.49, "oxygen_bond_angstrom": 1.885, "share_of_its_oxygens_on_Si": 0.38, "share_of_its_oxygens_on_Hf": 0.44}}, "Si_O_Si_bridges": 42, "oxygens_on_one_Si": 12, "O_O_bonds": 0}, "structure_from_the_learned_potentials": {"cell_angstrom": [10.5, 10.5, 29.0], "elements": "O Si Si O O O Si O O O O Si O Si Si O Si Si O O O Si Si O O O O O O O O O Si O O O Si Si O O O Si O O O O Si O Si O Si O O O O Si O O Si Si O O Si Si O O Si O Si O O O Hf O O Hf O O Hf O O O Hf Hf Hf O O Hf O O Hf O O Hf O O O Hf O O O O O O Hf Hf O O O O O O O O O O O Hf Hf O O O O O O Hf Hf O O Hf O O Hf Hf Hf O O O O Hf O Hf Hf Hf O O O Ti In Ti In O O In Ti In Ti O O O O O O O O O", "tags": "1101111001111010111110111011011110010100000000110000011001111100100100001221221122211221221112221111111221112112122212211121221222112222211112211111111111111111111111", "positions_angstrom": [[1.426, 2.584, 9.713], [2.407, 8.513, 9.209], [0.545, 3.571, 8.81], [1.528, 3.935, 12.145], [10.115, 4.298, 9.988], [8.135, 2.883, 12.357], [3.958, 0.746, 11.983], [4.433, 6.752, 5.223], [5.133, 9.379, 5.719], [8.514, 0.446, 13.035], [4.862, 5.49, 9.452], [8.699, 5.042, 10.322], [0.033, 1.755, 11.895], [8.955, 9.348, 6.86], [5.612, 8.412, 14.088], [5.259, 4.156, 5.279], [0.177, 8.607, 11.334], [7.746, 0.119, 14.442], [0.5, 9.511, 12.687], [4.955, 0.575, 10.706], [5.572, 3.365, 16.551], [8.358, 6.497, 8.113], [1.922, 9.385, 13.451], [2.795, 1.916, 11.728], [3.13, 9.951, 12.513], [4.256, 7.725, 7.661], [8.839, 6.504, 9.627], [1.476, 8.968, 10.425], [6.817, 6.023, 8.037], [7.022, 9.184, 14.224], [0.126, 7.066, 11.752], [8.758, 10.353, 15.65], [5.303, 10.139, 9.395], [9.848, 2.943, 7.836], [9.446, 10.3, 8.074], [5.387, 8.026, 12.523], [4.066, 5.213, 5.657], [1.311, 2.549, 11.351], [5.896, 3.523, 7.69], [5.955, 1.586, 5.764], [10.474, 4.151, 5.546], [6.244, 3.152, 6.144], [1.408, 8.662, 7.897], [2.59, 8.597, 5.656], [10.284, 9.016, 5.934], [8.441, 7.936, 7.434], [8.222, 4.331, 13.088], [8.54, 1.087, 10.389], [6.064, 0.06, 6.378], [7.864, 3.404, 5.957], [1.165, 8.214, 6.364], [2.559, 4.74, 5.21], [1.379, 4.453, 7.713], [6.93, 9.691, 9.544], [1.88, 10.296, 14.854], [1.242, 4.994, 6.161], [0.971, 6.608, 6.192], [2.661, 6.879, 9.356], [8.908, 1.529, 11.916], [8.546, 10.166, 9.579], [4.778, 1.501, 13.14], [7.354, 4.272, 9.758], [9.262, 3.897, 6.621], [3.867, 6.323, 8.45], [3.841, 9.321, 9.419], [5.434, 0.229, 7.877], [4.122, 8.143, 6.062], [9.362, 9.136, 10.543], [6.134, 4.733, 8.751], [9.126, 5.378, 7.263], [7.634, 10.082, 6.22], [3.843, 5.244, 7.256], [10.02, 4.357, 15.953], [5.604, 7.671, 21.974], [5.603, 10.394, 21.78], [0.473, 2.397, 18.231], [9.103, 7.67, 21.972], [7.355, 5.184, 23.735], [0.546, 7.599, 18.71], [7.49, 4.034, 19.184], [9.106, 10.394, 21.781], [0.353, 2.744, 23.785], [9.104, 3.892, 23.362], [6.361, 5.402, 15.885], [7.184, 7.548, 18.26], [3.853, 5.185, 23.735], [9.102, 2.42, 21.972], [3.779, 7.265, 18.388], [3.853, 7.993, 23.787], [7.353, 2.743, 23.79], [9.066, 0.149, 19.65], [0.42, 1.326, 20.08], [5.49, 5.998, 17.845], [9.105, 9.141, 23.364], [0.354, 7.993, 23.787], [0.354, 10.435, 23.738], [1.087, 0.432, 17.726], [4.188, 2.148, 17.837], [4.788, 3.34, 19.277], [9.154, 6.859, 18.347], [7.294, 6.429, 20.05], [0.459, 8.342, 16.622], [3.16, 5.628, 12.861], [0.352, 5.185, 23.735], [2.104, 3.891, 23.362], [9.082, 5.274, 19.612], [4.055, 6.269, 20.076], [5.981, 1.092, 18.003], [7.353, 10.434, 23.737], [3.903, 0.819, 20.095], [2.447, 8.508, 19.264], [9.105, 5.144, 21.778], [2.37, 2.703, 18.324], [2.104, 10.393, 21.78], [5.604, 5.145, 21.779], [5.604, 2.42, 21.975], [5.356, 8.541, 18.753], [5.604, 3.891, 23.362], [7.353, 6.556, 22.262], [6.886, 4.835, 13.881], [7.312, 1.029, 20.241], [0.313, 6.282, 20.169], [2.104, 2.419, 21.972], [6.829, 1.391, 14.917], [3.854, 2.744, 23.788], [3.853, 1.304, 22.263], [5.642, 4.948, 19.714], [7.354, 7.992, 23.789], [2.103, 5.144, 21.779], [2.104, 9.14, 23.363], [10.163, 4.272, 18.147], [1.981, 6.44, 17.642], [0.353, 6.555, 22.261], [5.604, 9.141, 23.364], [0.352, 1.305, 22.262], [2.103, 7.671, 21.971], [3.854, 10.435, 23.738], [8.058, 4.238, 16.319], [9.561, 4.44, 13.978], [2.085, 10.456, 19.485], [9.039, 1.503, 18.15], [7.353, 1.305, 22.264], [3.853, 6.556, 22.261], [5.732, 10.4, 19.559], [4.989, 4.186, 11.722], [7.731, 9.36, 18.905], [4.634, 9.515, 14.807], [3.567, 3.82, 12.655], [1.109, 5.9, 13.064], [5.163, 2.254, 14.81], [0.134, 0.117, 15.989], [3.607, 0.035, 17.834], [3.287, 8.229, 16.515], [7.37, 2.616, 17.604], [1.715, 7.303, 15.936], [5.261, 6.015, 12.683], [3.455, 10.065, 16.043], [0.926, 5.715, 15.218], [0.183, 2.526, 16.144], [4.317, 3.822, 14.345], [7.418, 6.946, 16.417], [8.414, 5.372, 11.864], [2.01, 7.87, 14.04], [5.401, 6.898, 14.771], [3.88, 1.468, 15.816], [0.084, 9.289, 19.605]]}, "structure_after_r2SCAN": {"cell_angstrom": [10.5, 10.5, 29.0], "elements": "O Si Si O O O Si O O O O Si O Si Si O Si Si O O O Si Si O O O O O O O O O Si O O O Si Si O O O Si O O O O Si O Si O Si O O O O Si O O Si Si O O Si Si O O Si O Si O O O Hf O O Hf O O Hf O O O Hf Hf Hf O O Hf O O Hf O O Hf O O O Hf O O O O O O Hf Hf O O O O O O O O O O O Hf Hf O O O O O O Hf Hf O O Hf O O Hf Hf Hf O O O O Hf O Hf Hf Hf O O O Ti In Ti In O O In Ti In Ti O O O O O O O O O", "tags": "1101111001111010111110111011011110010100000000110000011001111100100100001221221122211221221112221111111221112112122212211121221222112222211112211111111111111111111111", "positions_angstrom": [[1.488, 2.568, 9.613], [2.464, 8.535, 9.183], [0.545, 3.571, 8.81], [1.832, 3.718, 12.092], [10.161, 4.288, 9.991], [8.514, 2.765, 12.394], [4.142, 0.623, 11.935], [4.433, 6.752, 5.223], [5.133, 9.379, 5.719], [8.748, 0.222, 12.876], [4.858, 5.479, 9.449], [8.741, 5.029, 10.306], [0.282, 1.559, 11.787], [8.955, 9.348, 6.86], [6.071, 8.207, 14.176], [5.259, 4.156, 5.279], [0.341, 8.544, 11.353], [8.104, -0.038, 14.347], [0.765, 9.353, 12.747], [5.232, 0.448, 10.746], [6.128, 3.153, 16.466], [8.358, 6.497, 8.113], [2.242, 9.213, 13.418], [2.983, 1.663, 11.427], [3.427, 9.77, 12.452], [4.256, 7.725, 7.661], [8.853, 6.497, 9.626], [1.573, 9.023, 10.408], [6.817, 6.023, 8.037], [7.509, 8.95, 14.358], [0.372, 6.982, 11.718], [9.196, 10.564, 15.514], [5.421, 10.076, 9.376], [9.848, 2.943, 7.836], [9.446, 10.3, 8.074], [5.845, 7.734, 12.643], [4.066, 5.213, 5.657], [1.538, 2.384, 11.233], [5.896, 3.523, 7.69], [5.955, 1.586, 5.764], [10.474, 4.151, 5.546], [6.244, 3.152, 6.144], [1.408, 8.662, 7.897], [2.59, 8.597, 5.656], [10.284, 9.016, 5.934], [8.441, 7.936, 7.434], [8.63, 4.224, 13.078], [8.652, 1.03, 10.354], [6.064, 0.06, 6.378], [7.864, 3.404, 5.957], [1.165, 8.214, 6.364], [2.559, 4.74, 5.21], [1.379, 4.453, 7.713], [7.042, 9.6, 9.467], [2.276, 10.113, 14.804], [1.242, 4.994, 6.161], [0.971, 6.608, 6.192], [2.67, 6.895, 9.348], [9.161, 1.388, 11.856], [8.649, 10.089, 9.587], [4.736, 1.566, 13.107], [7.383, 4.284, 9.746], [9.262, 3.897, 6.621], [3.867, 6.323, 8.45], [3.92, 9.322, 9.419], [5.434, 0.229, 7.877], [4.122, 8.143, 6.062], [9.5, 9.085, 10.569], [6.134, 4.733, 8.751], [9.126, 5.378, 7.263], [7.634, 10.082, 6.22], [3.843, 5.244, 7.256], [10.627, 4.137, 15.883], [6.4, 7.414, 21.904], [6.399, 10.137, 21.71], [1.219, 2.103, 18.041], [9.9, 7.413, 21.902], [8.152, 4.928, 23.665], [1.303, 7.356, 18.664], [8.223, 3.786, 19.11], [9.902, 10.137, 21.711], [1.149, 2.487, 23.715], [9.9, 3.635, 23.292], [6.974, 5.183, 15.908], [7.95, 7.293, 18.192], [4.649, 4.928, 23.665], [9.898, 2.163, 21.902], [4.497, 7.084, 18.304], [4.649, 7.736, 23.717], [8.15, 2.486, 23.72], [9.852, -0.108, 19.608], [1.128, 1.075, 19.977], [6.233, 5.778, 17.816], [9.901, 8.884, 23.294], [1.15, 7.736, 23.717], [1.151, 10.178, 23.668], [1.867, 0.125, 17.482], [4.918, 1.876, 17.827], [5.436, 3.177, 19.199], [9.917, 6.578, 18.287], [8.073, 6.182, 19.985], [1.001, 8.07, 16.569], [3.453, 5.413, 12.826], [1.149, 4.928, 23.665], [2.901, 3.634, 23.292], [9.848, 5.013, 19.549], [4.822, 6.092, 19.997], [6.72, 0.878, 17.95], [8.15, 10.177, 23.667], [4.742, 0.541, 20.025], [3.205, 8.311, 19.184], [9.902, 4.888, 21.708], [3.085, 2.079, 18.548], [2.901, 10.136, 21.71], [6.401, 4.888, 21.709], [6.401, 2.163, 21.905], [6.129, 8.307, 18.641], [6.401, 3.634, 23.292], [8.15, 6.299, 22.192], [7.299, 4.611, 13.93], [8.099, 0.787, 20.156], [1.079, 6.024, 20.096], [2.901, 2.162, 21.902], [7.051, 1.162, 14.661], [4.65, 2.487, 23.718], [4.65, 1.048, 22.193], [6.375, 4.729, 19.657], [8.151, 7.736, 23.719], [2.899, 4.888, 21.709], [2.9, 8.884, 23.293], [10.884, 3.984, 18.06], [2.692, 6.21, 17.564], [1.149, 6.298, 22.191], [6.401, 8.884, 23.294], [1.149, 1.048, 22.192], [2.9, 7.414, 21.901], [4.65, 10.178, 23.668], [8.672, 3.908, 16.251], [10.025, 4.422, 13.882], [2.858, 10.308, 19.387], [9.836, 1.183, 18.02], [8.149, 1.048, 22.194], [4.65, 6.299, 22.191], [6.53, 10.128, 19.508], [5.242, 4.002, 11.65], [8.519, 9.106, 18.812], [5.063, 9.379, 14.739], [3.877, 3.57, 12.602], [1.412, 5.737, 12.959], [5.523, 2.205, 14.79], [0.539, -0.295, 16.014], [4.375, -0.225, 17.764], [3.802, 8.082, 16.445], [8.125, 2.341, 17.567], [2.299, 7.069, 15.847], [5.547, 5.74, 12.877], [3.883, 9.926, 16.02], [1.487, 5.489, 15.181], [0.916, 2.376, 16.015], [4.754, 3.81, 14.291], [8.182, 6.64, 16.355], [8.576, 5.295, 11.87], [2.394, 7.685, 13.963], [5.899, 6.729, 14.953], [4.305, 1.367, 15.842], [0.867, 9.068, 19.512]]}, "run_times": ["melt and quench of 2 cells with the learned potential PET-MAD, 64 runs (166 atoms): 2,006 to 6,057 s each on 4 vCPUs (AMD EPYC, Intel Xeon).", "r²SCAN relaxation, 127 runs (166 atoms): 87 to 971 s each on 16 vCPUs (AMD EPYC, Intel Xeon).", "HSE06 single point, 4 runs (166 atoms): 554 to 1,938 s each on 16 vCPUs (AMD EPYC, Intel Xeon)."]}